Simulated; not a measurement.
{"material": "amorphous SiO₂/largely crystalline HfO₂ with an oxide layer of 50% B and 50% In", "family": "dipole layers between amorphous silica and largely crystalline hafnia", "design": {"dopant": "B", "codopant": "In", "share": 50}, "added_cations_1e14_per_cm2": {"B": 3.63, "In": 3.63}, "method": "Learned potentials made this structure. NEP89 quenched the two films, and PET-MAD relaxed them, and then, with every mass set to 25 u, melted the middle of the stack at 5000 K, held it at 3200 K for 4.5 ps, cooled it to 1400 K in 9 ps and then to 100 K, and relaxed it. r²SCAN at 500 eV (PAW, Γ point, dipole correction) then relaxed it for up to 12 steps, towards 0.12 eV/Å. Atoms tagged 0 stayed where the potentials put them, and those tagged 2 moved as one body. The undoped stacks' and crystalline oxides' values were calculated beforehand in the DFT code, with the same PAW files. A threshold shift is the vacuum step of a blank, which is the same stack with a layer of HfO₂, less this stack's.", "check_against_measurements": "This method missed its check: for six elements, differences between mean shifts were 0.32 V off, where 0.25 was allowed and predicting no change gives 0.44. That supports a large change's direction, and not its size. The other quantities are unchecked. No measured shift was compared for B. No measured shift was compared for In.", "limits": "There is no silicon channel, gate metal or fixed charge, and the layer was put at the interface by hand. The potentials have no explicit long-range electrostatics. PET-MAD's energies favour large dipoles more than r²SCAN's do, so it probably exaggerates differences between layers. The slab's free faces can set its gap. The melt's height is fixed by an assumed volume for each oxide, which the added thickness mostly repeats.", "note": "This is one small glass. Its step scatters from glass to glass by 0.6 to 1.2 V, depending on the layer, so only the mean of many is a prediction. A state's shares are as the DFT code divides it among the atoms, and another division would give other shares.", "zero_of_the_shifts": "The blank only adds HfO₂ to HfO₂, which should shift nothing, yet its vacuum step lies 0.26 ± 0.05 V from that of the stack with no layer, for an unknown cause. So the zero of these shifts is unsure by about that much, and those from the blank were mostly more negative than the measured ones. This layer's mean shift is negative from the blank and positive from the stack with no layer, so the calculation doesn't show which way it moves a threshold.", "threshold_shift_of_all_cells_V": {"mean": -0.071, "standard_error": 0.074, "cells": 126, "mean_from_the_stack_with_no_layer": 0.189}, "r2SCAN": {"vacuum_step_hafnia_less_silica_eV": -2.642, "slab_gap_eV": 3.666, "highest_filled_state_shares": {"Si": 0.03, "O": 0.95, "Hf": 0.0, "In": 0.01, "B": 0.0}, "lowest_empty_state_shares": {"Si": 0.03, "O": 0.53, "Hf": 0.16, "In": 0.27, "B": 0.02}, "threshold_shift_V": 0.559, "largest_force_left_eV_per_angstrom": 0.094, "dopants": {"B": {"effective_coordination_number": 3.24, "oxygen_bond_angstrom": 1.405, "share_of_its_oxygens_on_Si": 0.17, "share_of_its_oxygens_on_Hf": 0.67}, "In": {"effective_coordination_number": 4.25, "oxygen_bond_angstrom": 2.095, "share_of_its_oxygens_on_Si": 0.67, "share_of_its_oxygens_on_Hf": 0.39}}, "Si_O_Si_bridges": 40, "oxygens_on_one_Si": 16, "O_O_bonds": 0}, "structure_from_the_learned_potentials": {"cell_angstrom": [10.5, 10.5, 29.0], "elements": "Si Si Si O O Si O Si O O O O O Si O Si O Si O O O Si O O Si O O O O O Si Si Si O Si Si O Si O O O O Si O Si O O O O O Si Si O O O Si Si O O O Si O O Si O O O O O O O O Hf O O O Hf O O O O O O O O O O O Hf Hf O O O O Hf O Hf Hf Hf Hf Hf O O O O Hf O Hf O Hf Hf O O O O Hf O O Hf O Hf Hf Hf O O Hf Hf O Hf Hf O O O O Hf O O O O O O O O O In O B O O B O O O O B O O B O In In In O O", "tags": "10000010011110101010001000001111110011000001101000111111111011110110100012221221221222211111122111212121121212221121112221122111221221211122122111111111111111111111", "positions_angstrom": [[4.112, 5.974, 12.11], [4.351, 6.326, 8.983], [2.448, 8.462, 8.134], [2.838, 4.144, 6.294], [7.627, 9.33, 5.436], [5.653, 1.527, 7.883], [5.112, 0.797, 9.21], [7.677, 0.293, 6.13], [6.146, 0.677, 6.564], [3.083, 4.758, 12.257], [2.444, 5.225, 15.094], [3.969, 6.498, 10.569], [3.862, 6.835, 13.486], [7.079, 5.138, 6.236], [4.377, 9.38, 11.036], [1.261, 4.443, 6.544], [2.232, 3.386, 10.258], [0.442, 7.311, 6.484], [1.932, 8.744, 12.007], [1.574, 8.473, 6.75], [0.241, 3.421, 5.742], [9.214, 2.897, 6.059], [7.854, 4.021, 11.884], [8.537, 1.519, 5.4], [8.112, 7.9, 6.066], [5.745, 7.101, 8.824], [7.882, 7.853, 7.687], [10.353, 6.924, 7.935], [10.239, 3.986, 10.727], [10.333, 10.232, 11.489], [0.371, 7.197, 9.513], [0.326, 8.768, 11.925], [8.544, 4.807, 14.504], [1.212, 5.939, 10.066], [7.291, 6.694, 8.676], [4.309, 4.074, 6.972], [6.797, 8.33, 12.551], [7.172, 9.716, 13.157], [3.362, 9.729, 8.482], [4.557, 2.524, 7.285], [8.149, 4.062, 5.675], [8.451, 0.153, 7.548], [8.473, 1.536, 8.417], [10.136, 7.698, 10.913], [3.941, 10.412, 9.817], [7.405, 5.312, 7.828], [1.373, 8.453, 9.329], [3.285, 7.091, 8.048], [7.002, 2.208, 8.486], [9.685, 7.836, 5.632], [3.703, 6.237, 15.023], [9.403, 3.593, 12.056], [8.021, 6.526, 10.071], [4.514, 2.629, 11.608], [9.542, 2.015, 12.342], [9.128, 0.773, 11.4], [3.077, 9.885, 11.939], [9.012, 1.255, 9.885], [2.406, 1.074, 19.111], [4.376, 4.826, 8.407], [3.009, 3.23, 11.696], [5.641, 5.422, 12.233], [2.745, 0.545, 10.766], [1.034, 4.361, 9.787], [0.984, 4.418, 8.163], [5.89, 1.668, 16.882], [10.258, 8.549, 13.438], [9.368, 2.627, 7.657], [7.727, 0.218, 11.982], [7.318, 6.586, 5.502], [1.026, 5.926, 5.906], [5.529, 4.662, 6.047], [1.311, 9.798, 19.422], [3.862, 6.395, 21.778], [6.349, 1.149, 23.537], [3.862, 9.895, 21.78], [6.53, 3.043, 19.336], [6.391, 6.396, 21.58], [1.144, 6.391, 21.601], [8.431, 9.683, 14.36], [6.348, 4.646, 23.534], [3.549, 1.141, 23.598], [5.248, 1.217, 19.817], [8.789, 8.143, 23.6], [1.103, 4.642, 23.557], [6.349, 8.152, 23.53], [9.118, 2.888, 21.786], [4.849, 9.803, 17.999], [6.453, 9.99, 19.387], [3.108, 1.632, 14.35], [5.36, 8.158, 19.928], [8.855, 6.682, 18.588], [0.8, 2.235, 15.295], [6.391, 9.902, 21.576], [2.4, 6.392, 23.181], [4.819, 2.71, 14.497], [1.646, 6.033, 19.268], [9.228, 4.664, 18.147], [10.236, 1.14, 22.08], [9.259, 0.918, 18.15], [7.642, 9.893, 23.165], [7.681, 10.08, 17.707], [1.145, 9.893, 21.6], [10.202, 2.818, 18.108], [0.092, 4.618, 19.946], [2.4, 2.891, 23.18], [2.386, 8.091, 18.994], [10.233, 4.64, 22.083], [9.302, 4.829, 15.983], [7.641, 6.393, 23.167], [2.4, 9.892, 23.181], [9.118, 9.891, 21.784], [10.362, 8.088, 19.871], [3.06, 1.231, 16.305], [6.393, 2.891, 21.578], [1.148, 2.743, 19.554], [7.796, 4.64, 19.748], [0.133, 10.011, 17.922], [7.641, 2.889, 23.166], [3.549, 8.142, 23.597], [4.98, 4.645, 22.061], [5.806, 3.657, 16.08], [6.854, 6.528, 19.54], [1.146, 2.886, 21.598], [3.864, 2.894, 21.782], [4.269, 7.746, 17.92], [4.131, 1.224, 17.88], [7.754, 1.4, 19.457], [4.979, 8.146, 22.059], [4.981, 1.145, 22.06], [6.133, 0.006, 14.125], [1.105, 8.144, 23.558], [8.787, 4.639, 23.598], [0.129, 0.069, 14.669], [10.234, 8.143, 22.083], [4.571, 3.46, 18.045], [10.476, 1.045, 19.984], [9.156, 1.332, 16.09], [1.105, 1.144, 23.558], [8.791, 1.139, 23.599], [2.689, 4.091, 19.527], [9.119, 6.392, 21.788], [3.548, 4.644, 23.596], [7.947, 8.376, 19.792], [6.01, 3.416, 12.751], [3.342, 10.457, 13.405], [4.003, 4.522, 18.964], [3.632, 7.48, 16.087], [7.294, 3.722, 14.63], [10.343, 1.258, 15.339], [2.143, 2.526, 12.877], [4.98, 5.322, 15.506], [5.134, 4.689, 19.918], [7.358, 3.769, 17.529], [9.119, 7.791, 19.356], [9.822, 4.246, 13.553], [8.107, 6.208, 13.944], [9.799, 9.587, 14.19], [0.722, 5.43, 17.655], [0.781, 4.326, 15.546], [7.146, 0.316, 15.836], [7.457, 6.486, 12.013], [3.561, 5.843, 18.483], [5.993, 6.762, 17.84]]}, "structure_after_r2SCAN": {"cell_angstrom": [10.5, 10.5, 29.0], "elements": "Si Si Si O O Si O Si O O O O O Si O Si O Si O O O Si O O Si O O O O O Si Si Si O Si Si O Si O O O O Si O Si O O O O O Si Si O O O Si Si O O O Si O O Si O O O O O O O O Hf O O O Hf O O O O O O O O O O O Hf Hf O O O O Hf O Hf Hf Hf Hf Hf O O O O Hf O Hf O Hf Hf O O O O Hf O O Hf O Hf Hf Hf O O Hf Hf O Hf Hf O O O O Hf O O O O O O O O O In O B O O B O O O O B O O B O In In In O O", "tags": "10000010011110101010001000001111110011000001101000111111111011110110100012221221221222211111122111212121121212221121112221122111221221211122122111111111111111111111", "positions_angstrom": [[4.113, 5.935, 12.042], [4.351, 6.326, 8.983], [2.448, 8.462, 8.134], [2.838, 4.144, 6.294], [7.627, 9.33, 5.436], [5.653, 1.527, 7.883], [5.141, 0.776, 9.209], [7.677, 0.293, 6.13], [6.146, 0.677, 6.564], [3.118, 4.702, 12.281], [2.127, 5.735, 14.837], [3.909, 6.464, 10.533], [3.881, 6.944, 13.289], [7.079, 5.138, 6.236], [4.448, 9.297, 10.981], [1.261, 4.443, 6.544], [2.251, 3.412, 10.208], [0.442, 7.311, 6.484], [2.01, 8.614, 11.999], [1.574, 8.473, 6.75], [0.241, 3.421, 5.742], [9.214, 2.897, 6.059], [7.798, 3.845, 11.731], [8.537, 1.519, 5.4], [8.112, 7.9, 6.066], [5.745, 7.101, 8.824], [7.882, 7.853, 7.687], [10.353, 6.924, 7.935], [10.224, 3.82, 10.652], [10.632, 10.284, 11.389], [0.352, 7.188, 9.505], [0.416, 8.768, 11.854], [8.481, 4.777, 14.324], [1.093, 5.898, 10.126], [7.291, 6.694, 8.676], [4.309, 4.074, 6.972], [6.595, 8.374, 12.741], [7.245, 9.775, 12.99], [3.362, 9.729, 8.482], [4.557, 2.524, 7.285], [8.149, 4.062, 5.675], [8.451, 0.153, 7.548], [8.473, 1.536, 8.417], [10.109, 7.762, 10.868], [3.983, 10.371, 9.808], [7.405, 5.312, 7.828], [1.4, 8.409, 9.344], [3.285, 7.091, 8.048], [7.002, 2.208, 8.486], [9.685, 7.836, 5.632], [3.58, 6.425, 14.816], [9.334, 3.448, 11.937], [8.004, 6.538, 10.083], [4.466, 2.553, 11.529], [9.462, 1.88, 12.334], [9.31, 0.664, 11.282], [3.152, 9.762, 11.908], [9.136, 1.265, 9.829], [2.42, 1.11, 18.884], [4.376, 4.826, 8.407], [2.989, 3.204, 11.642], [5.641, 5.377, 12.153], [2.79, 0.449, 10.779], [1.0, 4.328, 9.767], [0.984, 4.418, 8.163], [5.891, 1.746, 16.715], [10.261, 8.602, 13.342], [9.368, 2.627, 7.657], [8.013, -0.208, 11.662], [7.318, 6.586, 5.502], [1.026, 5.926, 5.906], [5.529, 4.662, 6.047], [1.324, 9.832, 19.117], [3.889, 6.407, 21.474], [6.376, 1.16, 23.233], [3.889, 9.906, 21.476], [6.527, 3.05, 19.036], [6.418, 6.407, 21.276], [1.171, 6.403, 21.297], [8.442, 9.736, 14.26], [6.375, 4.658, 23.231], [3.577, 1.153, 23.294], [5.259, 1.229, 19.552], [8.816, 8.155, 23.297], [1.131, 4.653, 23.254], [6.376, 8.163, 23.226], [9.145, 2.9, 21.482], [4.894, 9.824, 17.753], [6.5, 10.019, 19.08], [3.002, 1.543, 14.235], [5.388, 8.151, 19.642], [8.861, 6.68, 18.319], [0.88, 2.289, 15.138], [6.418, 9.914, 21.272], [2.428, 6.404, 22.877], [4.637, 2.713, 14.44], [1.63, 6.076, 18.981], [9.223, 4.671, 17.876], [10.263, 1.152, 21.777], [9.277, 0.95, 17.883], [7.669, 9.905, 22.861], [7.693, 10.152, 17.386], [1.172, 9.905, 21.296], [10.201, 2.842, 17.858], [0.1, 4.64, 19.671], [2.427, 2.902, 22.876], [2.404, 8.14, 18.727], [10.26, 4.651, 21.779], [9.278, 4.805, 15.77], [7.669, 6.404, 22.864], [2.428, 9.904, 22.877], [9.145, 9.902, 21.48], [10.377, 8.096, 19.561], [2.991, 1.01, 16.152], [6.42, 2.903, 21.274], [1.169, 2.78, 19.265], [7.804, 4.632, 19.49], [0.137, 10.042, 17.629], [7.668, 2.901, 22.863], [3.576, 8.154, 23.293], [5.007, 4.656, 21.758], [5.656, 3.753, 15.88], [6.861, 6.527, 19.231], [1.173, 2.898, 21.295], [3.891, 2.905, 21.478], [4.286, 7.787, 17.682], [4.131, 1.213, 17.648], [7.762, 1.409, 19.19], [5.006, 8.158, 21.755], [5.008, 1.156, 21.757], [6.383, 0.482, 13.678], [1.132, 8.155, 23.254], [8.815, 4.651, 23.295], [0.168, 0.137, 14.512], [10.261, 8.154, 21.779], [4.48, 3.49, 17.762], [10.484, 1.066, 19.691], [9.186, 1.474, 15.842], [1.132, 1.156, 23.254], [8.818, 1.15, 23.296], [2.677, 4.15, 19.274], [9.146, 6.404, 21.485], [3.575, 4.656, 23.292], [7.966, 8.42, 19.455], [5.994, 3.314, 12.59], [3.423, 10.369, 13.362], [3.975, 4.564, 18.685], [3.659, 7.685, 15.846], [7.192, 3.746, 14.465], [10.386, 1.341, 15.141], [2.067, 2.48, 12.761], [4.721, 5.358, 15.316], [5.134, 4.709, 19.61], [7.296, 3.843, 17.272], [9.13, 7.808, 19.048], [9.756, 4.174, 13.4], [8.114, 6.204, 13.798], [9.813, 9.643, 14.08], [0.72, 5.44, 17.393], [0.772, 4.394, 15.21], [7.177, 0.556, 15.555], [7.331, 6.635, 11.974], [3.552, 5.882, 18.198], [5.996, 6.768, 17.543]]}, "run_times": ["melt and quench of 2 cells with the learned potential PET-MAD, 64 runs (164 atoms): 2,041 to 6,182 s each on 4 vCPUs (AMD EPYC, Intel Xeon).", "r²SCAN relaxation, 128 runs (164 atoms): 115 to 1,090 s each on 16 vCPUs (AMD EPYC, Intel Xeon).", "HSE06 single point, 4 runs (164 atoms): 442 to 849 s each on 16 vCPUs (AMD EPYC, Intel Xeon)."]}